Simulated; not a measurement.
{"formula": "Y2MnF8", "space_group": "C2/m", "property": "altermagnetism and spin splitting", "method": {"name": "r²SCAN+U (U = 1.7 eV on Mn)", "program": "dft", "known_error": "Its classing of a given order agreed with a second analysis for all 137 antiferromagnets in our tests, so it is as sure as the calculated order and structure."}, "notes": ["The remaining notes are on the crystal's structure and ground state.", "In our tests on five chlorides and bromides, the gap in r²SCAN with a U was up to 1.5 eV too narrow. We have tested no fluoride, whose gap may be several eV too narrow.", "r²SCAN+U can choose the wrong magnetic order, or give one to a crystal that really has none."], "values": {"is_altermagnet": false, "largest_spin_moment_within_a_sphere_μB": 4.38}, "structure": {"cell": {"a": 14.352, "b": 3.612, "c": 5.321, "beta": 109.79}, "sites": [["Y", "4i", 0.3262, 0, 0.317], ["Mn", "2a", 0, 0, 0], ["F", "4i", 0.0936, 0, 0.4305], ["F", "4i", 0.1773, 0, 0.9619], ["F", "4i", 0.2813, 0, 0.676], ["F", "4i", 0.4596, 0, 0.1814]], "relaxed_in": "r²SCAN+U (U = 1.7 eV on Mn)", "starting_structure": "a calculated one from the Alexandria database"}, "ground_state": {"method": "r²SCAN+U", "program": "dft", "energy_above_hull_meV_per_atom": 47, "magnetic_order": "antiferromagnetic"}, "notes_on_the_results": {"notes": ["In the calculated order, spins are opposed in all of the Mn–Mn pairs at 3.61 Å. The real crystal's pattern can be another.", "It isn't an altermagnet, since a translation takes one spin's atoms to the other's, which makes the two spins' bands the same at every k-point. None of the orders that were searched is one."]}}